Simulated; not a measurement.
{"formula": "CrSb2", "space_group": "Pnnm", "property": "relaxed structure and ground state", "method": {"name": "vdW-DF-cx", "program": "VASP 6.6.1", "in_general": "The crystal is relaxed with density functional theory in VASP, a plane-wave PAW code, using vdW-DF-cx, a nonlocal van der Waals functional, with spin. DFT starts from a learned potential's guess (PET-MAD or PET-OMat) where that lies near the starting structure, and from the starting structure too where the guess goes far. A few collinear magnetic orders are tried wherever a moment survives, and the relaxation keeps the starting symmetry unless such an order lowers it. All this is at 0 K, for perfectly ordered crystals, without zero-point energy, spin–orbit coupling or a Hubbard U. VASP gives the energies, forces and stresses, and our own optimiser moves the atoms and the cell, with the stress corrected for the finite cutoff.", "caveats": ["This functional's exchange is a GGA's, which makes a magnetic insulator's gap far too narrow, or closes it. In our test rev-vdW-DF2 gave NiCl₂ 1.0 eV, where HSE06 gave 4.2."]}, "notes": ["This functional's exchange is a GGA's, which makes a magnetic insulator's gap far too narrow, or closes it. In our test rev-vdW-DF2 gave NiCl₂ 1.0 eV, where HSE06 gave 4.2."], "structure": {"cell": {"a": 5.983, "b": 6.826, "c": 3.265}, "sites": [["Cr", "2a", 0, 0, 0], ["Sb", "4g", 0.1825, 0.3619, 0]], "relaxed_in": "vdW-DF-cx", "starting_structure": "a measured one from the Crystallography Open Database", "before_relaxation": {"space_group": "Pnnm", "cell": {"a": 6.027, "b": 6.874, "c": 3.272}, "sites": [["Cr", "2a", 0, 0, 0], ["Sb", "4g", 0.1764, 0.3638, 0]]}}, "values": {"volume_Å3_per_atom": 22.22, "density_g_per_cm3": 7.36, "formation_energy_eV_per_atom": 0.057, "band_gap_eV": 0.0, "magnetic_order": "antiferromagnetic", "net_spin_moment_μB_per_formula_unit": 0.0, "largest_atomic_spin_moment_μB": 2.54}, "measured": ["Measured at an unlisted temperature: a = 6.027 Å, b = 6.874 Å and c = 3.272 Å (Acta Chemica Scandinavica A 33, 469, 1979; COD 9012573). The relaxed volume is 1.6% smaller. In the measured cell, the relaxed fractional coordinates put every atom within 0.04 Å of its measured place."], "notes_on_the_results": {"notes": ["Relaxed CrSb₂: space group Pnnm, 6 atoms in the primitive cell, 22.22 Å³ per atom, 7.36 g/cm³", "Neighbours: Cr has 6 Sb (4 at 2.68 and 2 at 2.70 Å) and 2 Cr at 3.26 Å. Sb has 3 Cr (2 at 2.68 and 1 at 2.70 Å) and 1 Sb at 2.88 Å.", "Formation energy: 0.057 eV per atom, from antiferromagnetic bcc Cr (space group Im-3m) and rhombohedral Sb (space group R-3m).", "Magnetism: antiferromagnetic, with no net moment. Spins are opposed in all of the Cr–Cr pairs at 3.26 Å. The spins form alternating (011) layers, 2.9 Å apart. The moments within atomic spheres, whose radii are about 0.4 of each atom's shortest bond and so grow with it, are Cr ±2.54, Sb ±0.04 μB.", "This is the lowest state found from 14 collinear starts. On the structure relaxed from parallel spins, rougher runs with fewer k-points give the states these energies in meV per Cr, by the share of Cr–Cr pairs that are opposed: this order (all at 3.38 Å, none at 5.93 Å, none at 6.77 Å, half at 6.79 Å and all at 6.81 Å), −144; all at 3.38 Å, half at 5.93 Å, none at 6.77 Å, half at 6.79 Å and half at 6.81 Å, −141; all at 3.38 Å, none at 5.93 Å, none at 6.77 Å, half at 6.79 Å and half at 6.81 Å, −141; all at 3.38 Å, all at 5.93 Å, none at 6.77 Å, half at 6.79 Å and none at 6.81 Å, −140; parallel, 0. With each relaxed and with the full k-points, this state lies 174 meV per Cr below parallel spins. The list leaves out further states, from −140 up.", "This order strains the crystal by up to 0.6% and shifts atoms by up to 0.01 Å, which is averaged out in the structure above.", "Band gap (vdW-DF-cx): none, or under 0.05 eV, as the valence and conduction bands touch or nearly do. They are at most 0.03 eV apart, and the search goes no further. The density of states at the Fermi level, averaged over about 0.1 eV, is 0.08 per eV per atom."]}, "run_times": {"this_calculation": ["VASP, vdW-DF-cx single point, 22 runs: from 48 s (6 atoms, 168 k-points, light settings) to 13 min (12 atoms, 192 k-points, spin-polarised) on 16 vCPUs, summing to 99 min.", "VASP, vdW-DF-cx single point, 5 runs (24 atoms, spin-polarised): from 5.5 min (48 k-points, light settings) to 32 min (96 k-points) on 32 vCPUs, summing to 73 min.", "The learned potential PET-OMat, finite-difference Hessian to precondition DFT's relaxation, 5 runs: from 8 s (6 atoms) to 12 s (24 atoms) on 4 vCPUs (Intel Xeon), summing to 49 s.", "VASP, vdW-DF-cx relaxation, 4 runs (spin-polarised): from 5.0 min (6 atoms, 144 k-points, 4 steps) to 21 min (12 atoms, 96 k-points, 4 steps) on 16 vCPUs, summing to 56 min.", "VASP, vdW-DF-cx relaxation (24 atoms, 24 k-points, spin-polarised, 5 steps): 50 min on 32 vCPUs (AMD EPYC).", "VASP, vdW-DF-cx single point with band energies (12 atoms, 192 k-points, bands at 229 k-points, spin-polarised): 53 min on 16 vCPUs (Intel Xeon).", "Together these used 121 vCPU-hours."]}}